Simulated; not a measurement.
{"formula": "Zr3Co2Si7", "space_group": "P2/m", "property": "Bader charges", "method": {"name": "r²SCAN, with Bader's analysis of the density", "program": "our DFT code", "known_error": "In our tests on over 100 crystals, our DFT code's and VASP's mean charges of an element differed by 0.01 e in the median, and by about 0.3 e at most, in perchlorates, where our DFT code's match a calculation with all the electrons."}, "notes": ["Sites are numbered by element in the order of the structure's list, and are given only where an element's atoms differ by 0.05 e or more.", "A Bader charge is not an oxidation state: in a salt it's usually smaller, and in an alloy it also counts how the atoms share the space.", "Our own script averages the atoms' charges, and gives any maximum of the density on a bond between two like atoms of a non-metal or metalloid to those atoms.", "Electrons between the atoms, as in an electride, count as an atom's unless the density has a maximum there.", "The remaining notes are on the crystal's structure and ground state.", "r²SCAN puts the magnetic metals Cr, Fe and Co too low in energy beside many of their compounds, so one that has been made can seem unstable, most of all where that element is among its competing phases."], "values": {"mean_charges_e": {"Zr": 1.56, "Co": -1.44, "Si": -0.26}, "charges_of_unlike_sites_e": {"Zr1": 1.5, "Zr2": 1.59, "Si1": -0.65, "Si2": -0.72, "Si3": 0.04, "Si4": 0.12}, "mean_basin_volumes_Å3": {"Zr": 13.7, "Co": 14.6, "Si": 15.4}}, "structure": {"cell": {"a": 3.949, "b": 3.846, "c": 11.842, "beta": 98.79}, "sites": [["Zr", "1a", 0, 0, 0], ["Zr", "2n", 0.3074, 0.5, 0.6287], ["Co", "2m", 0.1316, 0, 0.2598], ["Si", "1e", 0.5, 0.5, 0], ["Si", "2m", 0.2261, 0, 0.446], ["Si", "2m", 0.4009, 0, 0.8221], ["Si", "2n", 0.1473, 0.5, 0.1772]], "relaxed_in": "r²SCAN", "starting_structure": "a calculated one from the Alexandria database"}, "ground_state": {"method": "r²SCAN", "program": "our DFT code", "energy_above_hull_meV_per_atom": 93, "magnetic_order": "none"}, "run_times": {"this_property": ["Our DFT code, r²SCAN single point with Bader charges (12 atoms, 540 k-points): 22 s on 16 vCPUs (AMD EPYC)."]}}